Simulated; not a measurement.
{"formula": "Rb4CdCl6", "space_group": "R-3c", "property": "vacancy", "of": {"defect": "Cl vacancy", "charge": 0}, "method": {"name": "r²SCAN+rVV10 supercell, relaxed in a fixed cell", "program": "dft", "known_error": "In 25 pure metals the vacancy's energy was 0.3 eV from the measured one on average and up to 1.1 eV off, and five vacancies other than O's in compounds with a gap were 0.2 to 1.1 eV too low; no alloy or metallic compound was checked, and of magnetic compounds only two oxides, whose O vacancies were 0.3 and 0.9 eV too high."}, "notes": ["It is in a supercell of 66 atoms that repeats every 12.3 Å.", "In the compound the chemical potential of Cl is at most its element's, and wherever it is lower, the vacancy costs less by as much.", "Only the neutral defect was calculated, though in a crystal with a gap a charged one may cost less.", "The remaining notes are on the crystal's structure and ground state.", "The gap of a halide in r²SCAN+rVV10 is typically 25 to 35% too narrow, by our tests."], "values": {"formation_energy_with_its_atom_put_in_its_element_eV": 4.12, "the_same_with_no_atom_moved_eV": 4.38, "element_as": "Cl₂ molecules", "change_of_net_moment_muB": 1.0}, "structure": {"cell": {"a": 12.319, "c": 15.5}, "sites": [["Rb", "6a", 0, 0, 0.25], ["Rb", "18e", 0.374, 0, 0.25], ["Cd", "6b", 0, 0, 0], ["Cl", "36f", 0.0281, 0.1884, 0.401]], "relaxed_in": "r²SCAN+rVV10", "starting_structure": "a measured one from the Crystallography Open Database"}, "ground_state": {"method": "r²SCAN+rVV10", "program": "dft", "energy_above_hull_meV_per_atom": 0, "magnetic_order": "none"}, "notes_on_the_results": {"notes": ["Relaxing moves the nearest atom, Cd, by 0.20 Å inwards.", "The crystal's gap in r²SCAN+rVV10 is 4.66 eV, and the vacancy leaves 1.0 electrons in it, about 3.1 eV above the valence band, and 1.0 empty states in it, about 4.2 eV above the valence band.", "A learned potential (PET-OMat) gave DFT its first guess, and found no other low minimum by pushing the atoms around this vacancy."]}, "run_times": {"this_property": ["The learned potential PET-OMat, relaxations of a supercell with a vacancy (65 atoms, 1 defect position): 45 s on 16 vCPUs (AMD EPYC).", "r²SCAN+rVV10 relaxation in a fixed cell, 3 runs (9 k-points): from 50 s (66 atoms, 4 steps) to 1.7 min (65 atoms, spin-polarised, 4 steps) on 16 vCPUs (AMD EPYC), summing to 3.7 min.", "r²SCAN+rVV10 single point, 4 runs (65 atoms, 9 k-points, spin-polarised): 63 to 86 s each on 16 vCPUs (AMD EPYC), summing to 4.8 min.", "r²SCAN+rVV10 single point (22 atoms, 27 k-points): 13 s on 4 vCPUs (AMD EPYC).", "Together these used 2.5 vCPU-hours.", "Its runs, timed or not, include those on the perfect crystal, but not any shared ones behind its element's energy."]}}